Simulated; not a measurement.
{"formula": "C8H14O6", "space_group": "P2_1", "property": "effective masses", "method": {"name": "r²SCAN+rVV10 without spin–orbit coupling or phonons, as the bare bands' conductivity masses, averaged over each edge's carriers at 300 K", "program": "The DFT code and BoltzTraP2 26.3.1"}, "notes": ["A carrier's mass is the harmonic mean over directions.", "The distance to the next band is the least at one k-point, among the states within 0.1 eV of the edge.", "A density-of-states mass gives the effective density of states at 300 K, and can lie under the conductivity mass where a band isn't parabolic.", "Values are capped at 50 mₑ. A heavier mass is only rough, and the interpolation's noise can make it far too light.", "Coordinates of k are in the reciprocal axes of the conventional cell.", "The remaining notes are on the crystal's structure and ground state.", "In a crystal of molecules, the gap in r²SCAN+rVV10 was typically 35 to 45% narrower than by G₀W₀ in our tests."], "structure": {"cell": {"a": 5.987, "b": 7.363, "c": 10.675, "beta": 94.26}, "sites": [["C", "2a", 0.0154, 0, 0.3615], ["C", "2a", 0.1632, 0.7032, 0.2913], ["C", "2a", 0.1638, 0.616, 0.085], ["C", "2a", 0.2203, 0.8762, 0.3647], ["C", "2a", 0.2554, 0.4565, 0.1634], ["C", "2a", 0.3435, 0.5538, 0.2864], ["C", "2a", 0.4179, 0.3383, 0.0992], ["C", "2a", 0.4227, 0.1296, 0.7215], ["H", "2a", 0.0038, 0.2865, 0.1222], ["H", "2a", 0.0153, 0.641, 0.3275], ["H", "2a", 0.0395, 0.5327, 0.736], ["H", "2a", 0.1194, 0.4283, 0.5957], ["H", "2a", 0.1449, 0.2475, 0.3888], ["H", "2a", 0.1692, 0.7639, 0.527], ["H", "2a", 0.3045, 0.0201, 0.7365], ["H", "2a", 0.3592, 0.9478, 0.3249], ["H", "2a", 0.3301, 0.2705, 0.0189], ["H", "2a", 0.37, 0.1968, 0.6333], ["H", "2a", 0.4154, 0.2272, 0.7984], ["H", "2a", 0.4825, 0.4088, 0.4293], ["H", "2a", 0.4444, 0.9167, 0.935], ["H", "2a", 0.4878, 0.2352, 0.1644], ["O", "2a", 0.0573, 0.1594, 0.4339], ["O", "2a", 0.0627, 0.3582, 0.1949], ["O", "2a", 0.1076, 0.7517, 0.1598], ["O", "2a", 0.1326, 0.624, 0.9716], ["O", "2a", 0.2945, 0.8281, 0.4894], ["O", "2a", 0.332, 0.4368, 0.3896]], "relaxed_in": "r²SCAN+rVV10", "starting_structure": "a measured one from the Crystallography Open Database"}, "values": {"electron_mass_mₑ": 31, "electron_masses_by_direction_mₑ": {"along a": 16, "normal to the ab plane": "over 50", "along b": "over 50"}, "electron_density_of_states_mass_mₑ": 16, "effective_density_of_conduction_states_at_300_K_per_cm3": 1.6e+21, "conduction_bottom_at": "zone-boundary point k = (0.5, 0, −0.5)", "distance_to_the_next_conduction_band_eV": 0.0, "hole_mass_mₑ": 4.7, "hole_masses_by_direction_mₑ": {"along b": 3.1, "at 4° from [101]": 3.9, "at 22° from a": 20}, "hole_density_of_states_mass_mₑ": 4.6, "effective_density_of_valence_states_at_300_K_per_cm3": 2.5e+20, "valence_top_at": "zone-boundary point k = (0.5, 0, 0)", "distance_to_the_next_valence_band_eV": 0.03}, "ground_state": {"method": "r²SCAN+rVV10", "program": "dft", "energy_above_hull_meV_per_atom": 184, "magnetic_order": "none"}, "notes_on_the_results": {"notes": ["Electrons, whose edge lies at the zone-boundary point k = (0.5, 0, −0.5): 15.5 mₑ along a, 57 normal to the ab plane and 68 along b, with a harmonic mean of 30.9. Their density-of-states mass, with all bands and valleys, is 16.3 mₑ. At the edge's own wavevector, the next band lies 0.05 eV higher. Among the states within 0.1 eV of the edge, that vertical distance falls to zero."], "on_the_method": {"known_error": "We have no test on crystals of molecules or on bands as narrow as its electrons' and holes', whose masses depend strongly on the functional, and whose real carriers often hop as small polarons."}}, "run_times": {"this_property": ["r²SCAN+rVV10 single point with band energies, 5 runs (56 atoms, 24 k-points): from 27 s (bands at 40 k-points) to 54 s (bands at 320 k-points) on 16 vCPUs, summing to 3.5 min.", "BoltzTraP2, band interpolation and Boltzmann transport (56 atoms, 4 bands, 315 irreducible k-points): 3 s on 4 vCPUs (AMD EPYC).", "Together these used 57 vCPU-minutes."]}}